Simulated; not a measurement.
{"formula": "Tl3B3Se10", "space_group": "P-1", "property": "electric field gradients and quadrupole couplings", "method": {"name": "r²SCAN", "program": "dft", "known_error": "In our tests on 74 crystals, 83 quadrupole couplings of various elements lay typically 10% from the measured ones, and within 25% four times in five, though small ones can be far off."}, "notes": ["The gradients are for atoms at rest. Vzz is the tensor's principal value of largest size. A coupling is the size of eQVzz/h, for the isotope's tabulated quadrupole moment Q (Stone, IAEA, INDC(NDS)-0833, 2021). A site's number counts its element's sites in the structure's order.", "Spin–orbit coupling is left out, which can move the gradients at and beside Tl. In our tests it moved some heavy elements' by next to nothing, and Bi's in Bi₂Se₃ by over half.", "We haven't compared a gradient at Tl1, Tl2 and Tl3 with measurement, so the known error doesn't cover it.", "The remaining notes are on the crystal's structure and ground state.", "The gap in r²SCAN is typically 20 to 30% too narrow, by our tests."], "caution": "Some of these results are doubtful; see the notes after them.", "structure": {"cell": {"a": 7.213, "b": 8.244, "c": 14.699, "alpha": 104.66, "beta": 94.97, "gamma": 93.57}, "sites": [["Tl", "2i", 0.014, 0.3728, 0.2943], ["Tl", "2i", 0.2663, 0.9411, 0.3433], ["Tl", "2i", 0.3207, 0.6807, 0.9782], ["B", "2i", 0.1051, 0.1237, 0.9164], ["B", "2i", 0.2587, 0.2216, 0.7409], ["B", "2i", 0.3602, 0.4177, 0.5893], ["Se", "2i", 0.0688, 0.2978, 0.8388], ["Se", "2i", 0.1416, 0.2499, 0.0562], ["Se", "2i", 0.1444, 0.0184, 0.1279], ["Se", "2i", 0.157, 0.2474, 0.6107], ["Se", "2i", 0.2233, 0.5612, 0.514], ["Se", "2i", 0.2964, 0.9714, 0.7238], ["Se", "2i", 0.3409, 1.0025, 0.8891], ["Se", "2i", 0.4704, 0.7426, 0.4862], ["Se", "2i", 0.4801, 0.6511, 0.2132], ["Se", "2i", 0.4785, 0.5719, 0.7157]], "relaxed_in": "r²SCAN", "starting_structure": "a measured one from the Crystallography Open Database"}, "values": {"sites": {"Tl1": {"Vzz_1e21_V_per_m2": 6.63, "asymmetry": 0.97}, "Tl2": {"Vzz_1e21_V_per_m2": 8.64, "asymmetry": 0.53}, "Tl3": {"Vzz_1e21_V_per_m2": 7.01, "asymmetry": 0.69}, "B1": {"Vzz_1e21_V_per_m2": -0.127, "asymmetry": 0.47, "Vzz_axis": "at 14° to its shortest bond (to Se)", "isotope": "11B", "quadrupole_coupling_size_MHz": 0.125, "highest_NQR_line_MHz": 0.065}, "B2": {"Vzz_1e21_V_per_m2": -0.24, "asymmetry": 0.23, "Vzz_axis": "at 43° to its shortest bond (to Se)", "isotope": "11B", "quadrupole_coupling_size_MHz": 0.234, "highest_NQR_line_MHz": 0.118}, "B3": {"Vzz_1e21_V_per_m2": 0.119, "asymmetry": 0.56, "Vzz_axis": "towards a neighbouring Se", "isotope": "11B", "quadrupole_coupling_size_MHz": 0.117, "highest_NQR_line_MHz": 0.061}, "Se1": {"Vzz_1e21_V_per_m2": -25.2, "asymmetry": 0.95}, "Se2": {"Vzz_1e21_V_per_m2": 44.2, "asymmetry": 0.89}, "Se3": {"Vzz_1e21_V_per_m2": 50.5, "asymmetry": 0.7}, "Se4": {"Vzz_1e21_V_per_m2": -25.7, "asymmetry": 0.98}, "Se5": {"Vzz_1e21_V_per_m2": 44.1, "asymmetry": 0.97}, "Se6": {"Vzz_1e21_V_per_m2": 48.3, "asymmetry": 0.84}, "Se7": {"Vzz_1e21_V_per_m2": 47.3, "asymmetry": 0.83}, "Se8": {"Vzz_1e21_V_per_m2": 50.2, "asymmetry": 0.77}, "Se9": {"Vzz_1e21_V_per_m2": 47.3, "asymmetry": 0.83}, "Se10": {"Vzz_1e21_V_per_m2": 49.4, "asymmetry": 0.81}}}, "ground_state": {"method": "r²SCAN", "program": "dft", "energy_above_hull_meV_per_atom": 2, "magnetic_order": "none"}, "notes_on_the_results": {"notes": ["By Löwdin's projections, B1's p orbital along the axis of Vzz holds 0.80 electrons, and the two across it 0.79 each on average; B2's p orbital along the axis of Vzz holds 0.80 electrons, and the two across it 0.78 each on average; B3's p orbital along the axis of Vzz holds 0.79 electrons, and the two across it 0.80 each on average. These counts move charge from anions to cations, so they compare only between sites with like neighbours, and to about 0.03 electron. In our tests an imbalance of under 0.2 electron followed the gradient poorly.", "Where the asymmetry is near 1, Vzz's sign and axis say little.", "The remaining notes are on the crystal's structure and ground state.", "Its volume ends 5% larger than in the measured structure from which it began, which is beyond the usual error."]}, "run_times": {"this_property": ["r²SCAN single point with electric field gradients (32 atoms, 48 k-points): 33 s on 16 vCPUs (AMD EPYC).", "r²SCAN single point (32 atoms, 48 k-points): 57 s on 16 vCPUs (AMD EPYC).", "Together these used 24 vCPU-minutes."]}}